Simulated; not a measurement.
{"material": "ZrSi on O-terminated diamond(001)", "family": "contacts to diamond", "design": {"semiconductor": "diamond", "face": "(001)", "contact": "ZrSi", "termination": "O"}, "name": "ZrSi on O-terminated diamond(001)", "semiconductor": "diamond", "semiconductor_face": "(001)", "contact": "ZrSi", "contact_structure": "FeB type", "contact_space_group": "Pnma", "spin": "none, so any magnetic order is left out", "terminating_element": "O", "segregated_element": null, "method": "Periodic cells of alternating semiconductor and contact, each with two interfaces and its own orientation of the contact, which takes the strain. The learned potential PET-MAD chose each cell's endings and arrangement. Our DFT code then relaxed all but the semiconductor's middle in r²SCAN (PAW, 480 eV). A barrier joins r²SCAN's Fermi level to the bulk's HSE06 band edges through the electrostatic potential in that middle, with spin–orbit coupling in the valence edge. It and the interface energy are means of the cell's two interfaces. The interface energy is against the bulk semiconductor and the strained contact, whose strain energy is the learned potential's, at the chemical potentials given, which are in the middle of any range that is left free, and against the pure element for any added atoms. That with no reservoir has each cell at the potentials that favour it least, of those that the two crystals allow. A relaxation has settled once its forces are under 0.12 eV/Å and the next step promises under 0.03 eV, or once they are under 0.35 eV/Å and two steps have gained under 0.03 eV.", "check_against_measurements": {"summary": "This method failed its comparison with measurements on such contacts. Against published hole barriers of 38 contacts on bare or terminated diamond, it was 0.62 eV off (root mean square), and 0.31 eV too high on average. The difference between two contacts or terminations was 0.66 eV off, which ties with the 0.67 eV of predicting none. Compounds and interface energies are unchecked. That comparison came before terminated faces were made to keep their order, and a rerun of most of those cases was no better. The calculated gap is 5.30 eV, against a measured 5.47 (as quoted by Baumann and Nemanich, Journal of Applied Physics 83, 2072, 1998). So these values are this method's, and aren't known to be a real contact's.", "properties": {}}, "notes": ["the interface energy includes the added atoms' binding, against their own gas or crystal, so it can be negative", "every interface is clean and at 0 K; the search lets the outer 3 to 4 Å of each crystal mix, which for a reactive metal can take up most or all of the contact, as that may be only 11 Å thick", "the search is short and can miss the lowest arrangement, and the barriers have no image lowering or band bending", "the k-mesh is shifted to leave out the zone's centre, so states at a band's very edge aren't sampled; a negative barrier means that the Fermi level lies in the band, and its size is rough", "VASP supplied the band edges' small steps from the k-mesh to the true extrema, and the spin–orbit shift", "each face has one terminating atom for each of its outer atoms, and the search favoured arrangements that keep that layer on it under the contact"], "electron_barrier_eV": 3.52, "hole_barrier_eV": 1.78, "hse06_band_gap_eV": 5.3, "interface_energy_J_per_m2": -3.87, "interface_energy_with_no_reservoir_J_per_m2": -3.59, "values_are": "means over the cells", "cells_without_a_result": 0, "barrier_standard_error_eV": 0.37, "barrier_standard_error_is": "from the 0.52 eV by which such a contact's cells usually scatter", "chemical_potentials_against_the_elements_eV": {"C": 0.0, "Zr": -0.99, "Si": -0.99}, "cells": [{"contact_face": "(100)", "contact_strains_percent": [-0.4, -5.3], "area_angstrom2": 38.0, "formula": "C132O12Si20Zr22", "electron_barrier_eV": 3.87, "hole_barrier_eV": 1.43, "interface_energy_J_per_m2": -4.09, "rough_electron_barriers_at_the_semiconductors_upper_and_lower_faces_from_the_field_in_its_middle_eV": [4.44, 3.29], "k_mesh": [6, 4, 1], "largest_force_eV_per_angstrom": 0.218, "relaxation_settled": true, "thickest_mixed_layer_angstrom": 0.0, "contact_atoms": 42, "contact_atoms_over_3.6_angstrom_from_the_semiconductors": 36, "structure_from_the_learned_potential": {"lattice_angstrom": [[5.035, 0.0, 0.0], [0.0, 7.553, 0.0], [-1.16, -1.333, 41.983]], "species": ["Si", "Si", "Si", "Si", "Zr", "Zr", "Zr", "Zr", "O", "O", "O", "O", "O", "O", "C", "C", "C", "C", "C", "C", "C", "C", "C", "C", "C", "C", "C", "C", "C", "C", "C", "C", "C", "C", "C", "C", "C", "C", "C", "C", "C", "C", "C", "C", "C", "C", "C", "C", "C", "C", "C", "C", "C", "C", "C", "C", "C", "C", "C", "C", "C", "C", "C", "C", "C", "C", "C", "C", "C", "C", "C", "C", "C", "C", "C", "C", "C", "C", "C", "C", "C", "C", "C", "C", "C", "C", "C", "C", "C", "C", "C", "C", "C", "C", "C", "C", "C", "C", "C", "C", "C", "C", "C", "C", "C", "C", "C", "C", "C", "C", "C", "C", "C", "C", "C", "C", "C", "C", "C", "C", "C", "C", "C", "C", "C", "C", "C", "C", "C", "C", "C", "C", "C", "C", "C", "C", "C", "C", "C", "C", "C", "C", "C", "C", "C", "C", "O", "O", "O", "O", "O", "O", "Zr", "Zr", "Si", "Si", "Si", "Si", "Zr", "Zr", "Zr", "Zr", "Si", "Si", "Si", "Si", "Zr", "Zr", "Zr", "Zr", "Si", "Si", "Si", "Si", "Zr", "Zr", "Zr", "Zr", "Si", "Si", "Si", "Si", "Zr", "Zr", "Zr", "Zr"], "cartesian_positions_angstrom": [[1.098, 4.347, -13.648], [1.094, 0.683, -13.643], [2.539, 6.29, -13.348], [2.57, 2.516, -13.022], [4.999, 6.289, -12.184], [5.002, 2.52, -11.635], [2.524, 4.694, -11.233], [2.522, 0.336, -11.232], [1.248, 6.292, -10.257], [3.759, 6.29, -10.234], [1.168, 3.706, -10.12], [1.182, 1.332, -10.114], [3.847, 1.33, -10.106], [3.842, 3.7, -10.098], [0.814, 6.29, -8.892], [4.222, 6.298, -8.882], [0.805, 3.765, -8.802], [0.81, 1.278, -8.797], [4.235, 1.275, -8.795], [4.232, 3.755, -8.788], [1.181, 5.037, -8.033], [1.177, 7.548, -8.04], [3.858, 5.037, -8.037], [3.857, 7.555, -8.03], [1.178, 2.524, -7.985], [3.861, 2.513, -7.974], [2.525, 5.039, -7.214], [2.515, 7.546, -7.212], [2.518, 2.517, -7.186], [5.034, 5.048, -7.051], [0.002, 7.545, -7.048], [0.004, 2.52, -7.01], [2.515, 6.292, -6.283], [2.518, 1.256, -6.275], [2.521, 3.781, -6.274], [0.003, 6.295, -6.184], [-0.002, 1.253, -6.175], [0.0, 3.787, -6.175], [3.763, 6.293, -5.344], [1.273, 6.295, -5.341], [3.763, 1.255, -5.334], [1.273, 3.781, -5.337], [3.765, 3.785, -5.33], [1.271, 1.254, -5.338], [1.271, 2.518, -4.452], [3.765, 2.518, -4.45], [3.763, 5.04, -4.449], [3.762, 7.551, -4.454], [1.272, 7.553, -4.452], [1.273, 5.036, -4.453], [2.518, 0.0, -3.561], [2.518, 2.518, -3.561], [2.518, 5.036, -3.561], [0.0, 0.0, -3.561], [0.0, 2.518, -3.561], [0.0, 5.036, -3.561], [2.518, 1.259, -2.67], [2.518, 3.777, -2.67], [2.518, 6.294, -2.67], [0.0, 1.259, -2.67], [0.0, 3.777, -2.67], [5.036, 6.294, -2.67], [3.777, 6.294, -1.78], [3.777, 1.259, -1.78], [3.777, 3.777, -1.78], [1.259, 6.294, -1.78], [1.259, 1.259, -1.78], [1.259, 3.777, -1.78], [3.777, 7.553, -0.89], [3.777, 2.518, -0.89], [3.777, 5.036, -0.89], [1.259, 7.553, -0.89], [1.259, 2.518, -0.89], [1.259, 5.036, -0.89], [0.0, 5.036, 0.0], [0.0, 0.0, 0.0], [0.0, 2.518, 0.0], [2.518, 5.036, 0.0], [2.518, 0.0, 0.0], [2.518, 2.518, 0.0], [0.0, 6.294, 0.89], [0.0, 1.259, 0.89], [0.0, 3.777, 0.89], [2.518, 6.294, 0.89], [2.518, 1.259, 0.89], [2.518, 3.777, 0.89], [1.259, 3.777, 1.78], [1.259, 6.294, 1.78], [1.259, 1.259, 1.78], [3.777, 3.777, 1.78], [3.777, 6.294, 1.78], [3.777, 1.259, 1.78], [1.259, 5.036, 2.67], [1.259, 7.553, 2.67], [1.259, 2.518, 2.67], [3.777, 5.036, 2.67], [3.777, 7.553, 2.67], [3.777, 2.518, 2.67], [2.518, 2.518, 3.561], [2.518, 5.036, 3.561], [2.518, 0.0, 3.561], [5.036, 2.518, 3.561], [5.036, 5.036, 3.561], [5.036, 0.0, 3.561], [-0.004, 3.78, 4.451], [2.514, 3.777, 4.455], [2.511, 6.294, 4.452], [5.038, 6.294, 4.447], [5.036, 1.254, 4.447], [2.511, 1.259, 4.45], [3.779, 3.779, 5.344], [1.256, 6.294, 5.345], [3.778, 1.255, 5.332], [1.249, 3.777, 5.342], [3.776, 6.295, 5.331], [1.251, 1.26, 5.341], [3.779, 2.516, 6.219], [3.777, 5.042, 6.226], [1.257, 5.034, 6.232], [1.248, 2.521, 6.228], [3.768, 7.548, 6.224], [1.248, 7.552, 6.232], [2.521, 5.02, 7.108], [2.519, 2.52, 7.092], [5.022, 7.533, 7.124], [2.512, 0.007, 7.107], [5.031, 5.052, 7.128], [5.027, 2.521, 7.128], [2.512, 6.284, 7.954], [2.512, 3.722, 8.005], [2.512, 1.317, 7.99], [5.033, 1.199, 7.992], [5.033, 3.844, 8.015], [-0.006, 6.288, 8.083], [3.778, 1.264, 8.887], [1.249, 1.258, 8.884], [1.254, 3.78, 8.92], [3.777, 3.776, 8.919], [3.695, 6.288, 8.924], [1.328, 6.296, 8.915], [1.652, 0.024, 9.708], [0.838, 2.505, 9.713], [3.381, 0.027, 9.716], [4.187, 2.505, 9.728], [1.66, 5.033, 9.767], [3.353, 5.019, 9.769], [1.244, 0.009, 10.995], [1.219, 2.474, 10.999], [3.762, 0.013, 11.013], [3.825, 2.482, 11.023], [1.321, 5.014, 11.123], [3.665, 5.018, 11.138], [2.502, 3.409, 12.082], [2.494, 6.607, 12.165], [0.02, 6.832, 13.874], [0.011, 3.085, 13.879], [1.4, 1.19, 14.264], [1.399, 4.947, 14.364], [3.831, 1.178, 15.47], [3.828, 4.953, 15.502], [1.291, 6.854, 16.454], [1.288, 3.056, 16.465], [3.876, 6.848, 17.476], [3.872, 3.064, 17.479], [2.479, 1.178, 18.03], [2.476, 4.957, 18.029], [0.025, 1.179, 19.068], [0.024, 4.956, 19.066], [2.541, 6.845, 20.038], [2.54, 3.068, 20.038], [4.994, 6.843, 21.084], [4.993, 3.069, 21.085], [1.361, 1.18, 21.637], [1.36, 4.956, 21.637], [3.817, 1.179, 22.679], [3.813, 4.956, 22.685], [1.294, 6.844, 23.651], [1.294, 3.069, 23.651], [3.874, 6.847, 24.69], [3.875, 3.068, 24.689], [2.485, 1.181, 25.229], [2.47, 4.957, 25.254], [0.039, 1.18, 26.284], [0.004, 4.958, 26.27], [2.554, 6.892, 27.258], [2.556, 3.022, 27.255]]}, "structure_relaxed_in_r2scan": {"lattice_angstrom": [[5.035, 0.0, 0.0], [0.0, 7.553, 0.0], [-1.192, -1.34, 41.934]], "species": ["Si", "Si", "Si", "Si", "Zr", "Zr", "Zr", "Zr", "O", "O", "O", "O", "O", "O", "C", "C", "C", "C", "C", "C", "C", "C", "C", "C", "C", "C", "C", "C", "C", "C", "C", "C", "C", "C", "C", "C", "C", "C", "C", "C", "C", "C", "C", "C", "C", "C", "C", "C", "C", "C", "C", "C", "C", "C", "C", "C", "C", "C", "C", "C", "C", "C", "C", "C", "C", "C", "C", "C", "C", "C", "C", "C", "C", "C", "C", "C", "C", "C", "C", "C", "C", "C", "C", "C", "C", "C", "C", "C", "C", "C", "C", "C", "C", "C", "C", "C", "C", "C", "C", "C", "C", "C", "C", "C", "C", "C", "C", "C", "C", "C", "C", "C", "C", "C", "C", "C", "C", "C", "C", "C", "C", "C", "C", "C", "C", "C", "C", "C", "C", "C", "C", "C", "C", "C", "C", "C", "C", "C", "C", "C", "C", "C", "C", "C", "C", "C", "O", "O", "O", "O", "O", "O", "Zr", "Zr", "Si", "Si", "Si", "Si", "Zr", "Zr", "Zr", "Zr", "Si", "Si", "Si", "Si", "Zr", "Zr", "Zr", "Zr", "Si", "Si", "Si", "Si", "Zr", "Zr", "Zr", "Zr", "Si", "Si", "Si", "Si", "Zr", "Zr", "Zr", "Zr"], "cartesian_positions_angstrom": [[1.044, 4.364, -13.592], [1.044, 0.673, -13.592], [2.502, 6.295, -13.339], [2.549, 2.519, -13.018], [4.994, 6.295, -12.139], [5.035, 2.518, -11.68], [2.519, 4.69, -11.25], [2.518, 0.347, -11.25], [1.248, 6.296, -10.247], [3.753, 6.295, -10.227], [1.192, 3.71, -10.114], [1.191, 1.328, -10.112], [3.867, 1.324, -10.127], [3.865, 3.713, -10.126], [0.809, 6.294, -8.892], [4.219, 6.295, -8.883], [0.81, 3.764, -8.808], [0.814, 1.273, -8.806], [4.232, 1.275, -8.813], [4.229, 3.761, -8.812], [1.179, 5.041, -8.039], [1.182, 7.546, -8.04], [3.857, 5.039, -8.04], [3.86, 7.551, -8.039], [1.177, 2.52, -7.988], [3.857, 2.517, -7.991], [2.518, 5.04, -7.22], [2.522, 7.548, -7.22], [2.516, 2.518, -7.194], [5.035, 5.049, -7.047], [0.004, 7.543, -7.048], [-0.0, 2.519, -7.013], [2.517, 6.294, -6.29], [2.519, 1.254, -6.283], [2.516, 3.781, -6.282], [0.0, 6.296, -6.186], [-0.002, 1.254, -6.179], [-0.001, 3.785, -6.179], [3.764, 6.292, -5.344], [1.272, 6.294, -5.343], [3.763, 1.252, -5.338], [1.271, 3.78, -5.338], [3.761, 3.781, -5.341], [1.272, 1.252, -5.343], [1.27, 2.514, -4.452], [3.765, 2.518, -4.451], [3.763, 5.035, -4.45], [3.763, 7.549, -4.45], [1.273, 7.553, -4.45], [1.272, 5.036, -4.45], [2.518, 0.0, -3.561], [2.518, 2.518, -3.561], [2.518, 5.036, -3.561], [0.0, 0.0, -3.561], [0.0, 2.518, -3.561], [0.0, 5.036, -3.561], [2.518, 1.259, -2.67], [2.518, 3.777, -2.67], [2.518, 6.294, -2.67], [0.0, 1.259, -2.67], [0.0, 3.777, -2.67], [5.036, 6.294, -2.67], [3.777, 6.294, -1.78], [3.777, 1.259, -1.78], [3.777, 3.777, -1.78], [1.259, 6.294, -1.78], [1.259, 1.259, -1.78], [1.259, 3.777, -1.78], [3.777, 7.553, -0.89], [3.777, 2.518, -0.89], [3.777, 5.036, -0.89], [1.259, 7.553, -0.89], [1.259, 2.518, -0.89], [1.259, 5.036, -0.89], [0.0, 5.036, 0.0], [0.0, 0.0, 0.0], [0.0, 2.518, 0.0], [2.518, 5.036, 0.0], [2.518, 0.0, 0.0], [2.518, 2.518, 0.0], [0.0, 6.294, 0.89], [0.0, 1.259, 0.89], [0.0, 3.777, 0.89], [2.518, 6.294, 0.89], [2.518, 1.259, 0.89], [2.518, 3.777, 0.89], [1.259, 3.777, 1.78], [1.259, 6.294, 1.78], [1.259, 1.259, 1.78], [3.777, 3.777, 1.78], [3.777, 6.294, 1.78], [3.777, 1.259, 1.78], [1.259, 5.036, 2.67], [1.259, 7.553, 2.67], [1.259, 2.518, 2.67], [3.777, 5.036, 2.67], [3.777, 7.553, 2.67], [3.777, 2.518, 2.67], [2.518, 2.518, 3.561], [2.518, 5.036, 3.561], [2.518, 0.0, 3.561], [5.036, 2.518, 3.561], [5.036, 5.036, 3.561], [5.036, 0.0, 3.561], [-0.0, 3.778, 4.448], [2.519, 3.778, 4.454], [2.516, 6.294, 4.45], [5.028, 6.293, 4.451], [5.028, 1.258, 4.449], [2.514, 1.258, 4.455], [3.785, 3.779, 5.343], [1.256, 6.298, 5.338], [3.778, 1.259, 5.345], [1.252, 3.778, 5.342], [3.771, 6.292, 5.345], [1.246, 1.257, 5.341], [3.788, 2.523, 6.232], [3.778, 5.036, 6.238], [1.254, 5.04, 6.23], [1.256, 2.52, 6.231], [3.779, 7.549, 6.234], [1.26, 7.549, 6.234], [2.514, 5.019, 7.113], [2.523, 2.525, 7.1], [5.037, 7.528, 7.135], [2.52, 0.01, 7.114], [5.036, 5.057, 7.141], [5.04, 2.521, 7.138], [2.518, 6.283, 7.958], [2.516, 3.725, 8.017], [2.517, 1.321, 7.997], [5.034, 1.198, 8.003], [5.032, 3.845, 8.027], [0.002, 6.29, 8.1], [3.781, 1.262, 8.902], [1.253, 1.262, 8.898], [1.253, 3.776, 8.927], [3.778, 3.78, 8.935], [3.703, 6.294, 8.933], [1.335, 6.292, 8.932], [1.663, 0.027, 9.72], [0.844, 2.506, 9.732], [3.373, 0.027, 9.728], [4.191, 2.507, 9.738], [1.671, 5.019, 9.774], [3.357, 5.028, 9.78], [1.264, 0.011, 11.016], [1.224, 2.476, 11.024], [3.745, 0.017, 11.033], [3.817, 2.488, 11.033], [1.336, 5.014, 11.138], [3.673, 5.018, 11.156], [2.505, 3.409, 12.084], [2.495, 6.59, 12.174], [-0.006, 6.836, 13.871], [-0.015, 3.076, 13.896], [1.39, 1.184, 14.302], [1.374, 4.952, 14.417], [3.789, 1.178, 15.531], [3.788, 4.954, 15.559], [1.225, 6.852, 16.523], [1.227, 3.059, 16.533], [3.804, 6.847, 17.501], [3.802, 3.063, 17.503], [2.407, 1.177, 18.075], [2.403, 4.956, 18.074], [-0.045, 1.179, 19.092], [-0.048, 4.955, 19.094], [2.465, 6.844, 20.057], [2.465, 3.066, 20.057], [4.925, 6.844, 21.095], [4.924, 3.066, 21.095], [1.304, 1.178, 21.646], [1.302, 4.955, 21.65], [3.765, 1.178, 22.693], [3.759, 4.955, 22.702], [1.244, 6.847, 23.644], [1.244, 3.063, 23.645], [3.83, 6.849, 24.694], [3.83, 3.061, 24.693], [2.402, 1.178, 25.235], [2.391, 4.955, 25.24], [-0.04, 1.178, 26.335], [-0.071, 4.955, 26.273], [2.471, 6.881, 27.232], [2.471, 3.029, 27.231]]}}, {"contact_face": "(001)", "contact_strains_percent": [1.6, -6.1], "area_angstrom2": 50.7, "formula": "C136O16Si20Zr21", "electron_barrier_eV": 3.17, "hole_barrier_eV": 2.13, "interface_energy_J_per_m2": -3.66, "k_mesh": [4, 4, 1], "largest_force_eV_per_angstrom": 0.23, "relaxation_settled": true, "thickest_mixed_layer_angstrom": 0.0, "contact_atoms": 41, "contact_atoms_over_3.6_angstrom_from_the_semiconductors": 33, "structure_from_the_learned_potential": {"lattice_angstrom": [[5.035, 5.035, 0.0], [-5.035, 5.035, 0.0], [-2.519, 2.496, 32.595]], "species": ["Zr", "Zr", "Si", "Si", "Si", "Si", "Zr", "Zr", "Si", "Zr", "O", "O", "O", "O", "O", "O", "O", "O", "C", "C", "C", "C", "C", "C", "C", "C", "C", "C", "C", "C", "C", "C", "C", "C", "C", "C", "C", "C", "C", "C", "C", "C", "C", "C", "C", "C", "C", "C", "C", "C", "C", "C", "C", "C", "C", "C", "C", "C", "C", "C", "C", "C", "C", "C", "C", "C", "C", "C", "C", "C", "C", "C", "C", "C", "C", "C", "C", "C", "C", "C", "C", "C", "C", "C", "C", "C", "C", "C", "C", "C", "C", "C", "C", "C", "C", "C", "C", "C", "C", "C", "C", "C", "C", "C", "C", "C", "C", "C", "C", "C", "C", "C", "C", "C", "C", "C", "C", "C", "C", "C", "C", "C", "C", "C", "C", "C", "C", "C", "C", "C", "C", "C", "C", "C", "C", "C", "C", "C", "C", "C", "C", "C", "C", "C", "C", "C", "C", "C", "C", "C", "C", "C", "C", "C", "O", "O", "O", "O", "O", "O", "O", "O", "Si", "Zr", "Zr", "Zr", "Si", "Si", "Zr", "Zr", "Zr", "Si", "Si", "Si", "Si", "Zr", "Zr", "Zr", "Zr", "Si", "Si", "Si", "Si", "Zr", "Zr", "Zr", "Zr", "Si", "Si", "Si", "Si", "Zr", "Zr"], "cartesian_positions_angstrom": [[1.34, 6.371, -12.178], [-1.212, 8.85, -11.997], [-1.405, 6.11, -11.708], [1.084, 3.626, -11.69], [3.624, 6.162, -10.832], [1.133, 8.662, -10.818], [-1.346, 3.697, -9.837], [1.244, 1.248, -9.544], [-1.18, 8.874, -9.273], [1.26, 6.291, -9.222], [-2.41, 7.622, -8.446], [-0.086, 4.985, -8.424], [-2.52, 5.042, -8.401], [0.002, 2.513, -8.391], [4.957, 4.976, -8.377], [-0.086, 7.641, -8.374], [2.612, 4.954, -8.359], [-2.476, 2.548, -8.333], [-0.464, 5.023, -7.082], [-2.098, 5.04, -7.074], [-2.085, 7.564, -7.064], [-0.421, 2.51, -7.063], [-0.458, 7.562, -7.032], [-2.056, 2.52, -7.027], [4.598, 5.034, -7.022], [2.972, 5.028, -7.015], [-2.445, 6.296, -6.261], [-0.087, 6.288, -6.263], [-0.082, 3.776, -6.249], [-0.072, 1.26, -6.241], [-2.436, 3.781, -6.235], [2.6, 3.776, -6.222], [2.602, 6.293, -6.231], [-0.082, 8.808, -6.223], [1.258, 3.781, -5.424], [1.26, 1.261, -5.424], [1.254, 6.295, -5.426], [1.257, 8.811, -5.416], [-1.263, 6.298, -5.272], [-1.256, 3.779, -5.264], [-1.252, 1.255, -5.257], [-1.256, 8.808, -5.249], [1.257, 5.038, -4.497], [1.258, 2.521, -4.497], [1.258, 7.554, -4.494], [-3.774, 5.038, -4.494], [-1.258, 5.037, -4.414], [-1.258, 2.516, -4.408], [-1.259, 7.553, -4.405], [3.776, 5.032, -4.4], [0.0, 0.0, -3.561], [0.0, 2.518, -3.561], [-2.518, 2.518, -3.561], [-2.518, 5.036, -3.561], [2.518, 2.518, -3.561], [2.518, 5.036, -3.561], [0.0, 5.036, -3.561], [0.0, 7.553, -3.561], [0.0, 1.259, -2.67], [0.0, 3.777, -2.67], [-2.518, 3.777, -2.67], [-2.518, 6.294, -2.67], [2.518, 3.777, -2.67], [2.518, 6.294, -2.67], [0.0, 6.294, -2.67], [0.0, 8.812, -2.67], [-3.777, 3.777, -1.78], [1.259, 1.259, -1.78], [-1.259, 1.259, -1.78], [-1.259, 3.777, -1.78], [-1.259, 6.294, -1.78], [3.777, 3.777, -1.78], [1.259, 3.777, -1.78], [1.259, 6.294, -1.78], [-3.777, 5.036, -0.89], [1.259, 2.518, -0.89], [-1.259, 2.518, -0.89], [-1.259, 5.036, -0.89], [-1.259, 7.553, -0.89], [3.777, 5.036, -0.89], [1.259, 5.036, -0.89], [1.259, 7.553, -0.89], [-2.518, 2.518, 0.0], [-2.518, 5.036, 0.0], [0.0, 0.0, 0.0], [0.0, 2.518, 0.0], [0.0, 5.036, 0.0], [0.0, 7.553, 0.0], [2.518, 2.518, 0.0], [2.518, 5.036, 0.0], [-2.518, 3.777, 0.89], [-2.518, 6.294, 0.89], [0.0, 1.259, 0.89], [0.0, 3.777, 0.89], [0.0, 6.294, 0.89], [0.0, 8.812, 0.89], [2.518, 3.777, 0.89], [2.518, 6.294, 0.89], [-1.259, 1.259, 1.78], [-1.259, 3.777, 1.78], [-3.777, 3.777, 1.78], [1.259, 1.259, 1.78], [1.259, 3.777, 1.78], [1.259, 6.294, 1.78], [-1.259, 6.294, 1.78], [3.777, 3.777, 1.78], [-1.259, 2.518, 2.67], [-1.259, 5.036, 2.67], [-3.777, 5.036, 2.67], [1.259, 2.518, 2.67], [1.259, 5.036, 2.67], [1.259, 7.553, 2.67], [-1.259, 7.553, 2.67], [3.777, 5.036, 2.67], [0.0, 0.0, 3.561], [0.0, 2.518, 3.561], [-2.518, 2.518, 3.561], [-2.518, 5.036, 3.561], [2.518, 2.518, 3.561], [2.518, 5.036, 3.561], [0.0, 5.036, 3.561], [0.0, 7.553, 3.561], [2.516, 6.292, 4.408], [0.006, 1.259, 4.408], [-2.524, 6.298, 4.407], [-0.001, 6.297, 4.408], [-2.522, 3.776, 4.493], [0.004, 3.774, 4.494], [2.519, 3.775, 4.501], [0.001, 8.811, 4.498], [-3.774, 6.292, 5.271], [1.258, 6.296, 5.265], [3.777, 6.289, 5.255], [-1.265, 6.302, 5.258], [-1.26, 3.774, 5.405], [-3.78, 3.781, 5.428], [1.264, 3.783, 5.427], [-1.257, 8.811, 5.432], [-1.26, 5.119, 6.217], [-1.253, 2.432, 6.22], [1.262, 2.442, 6.245], [1.26, 7.473, 6.245], [1.266, 5.122, 6.243], [-3.775, 5.118, 6.247], [3.777, 5.119, 6.25], [-1.26, 7.47, 6.262], [-0.001, 2.082, 7.034], [-0.006, 5.458, 7.03], [2.53, 7.117, 7.036], [-2.509, 5.467, 7.044], [0.0, 0.451, 7.056], [0.001, 7.094, 7.067], [-2.517, 7.103, 7.076], [2.522, 5.478, 7.074], [-0.048, 4.97, 8.339], [-2.467, 2.545, 8.355], [-0.033, 2.529, 8.361], [-2.475, 4.997, 8.361], [0.039, 0.048, 8.382], [2.498, 5.071, 8.4], [0.024, 7.477, 8.403], [-2.537, 7.484, 8.425], [-1.259, 3.755, 8.864], [-1.236, 8.815, 9.54], [-3.789, 6.27, 9.668], [1.222, 6.233, 9.717], [1.165, 8.78, 11.171], [3.768, 6.177, 11.192], [-1.158, 3.846, 11.478], [1.838, 4.293, 12.487], [-0.716, 6.841, 12.498], [1.992, 7.005, 12.572], [-0.53, 9.51, 12.643], [-3.069, 6.978, 13.824], [-0.503, 4.503, 13.913], [-3.208, 4.314, 13.948], [-0.696, 1.796, 13.954], [-1.19, 8.852, 15.242], [1.324, 6.33, 15.205], [-1.373, 6.188, 15.328], [1.182, 3.636, 15.329], [1.177, 8.676, 16.535], [3.668, 6.184, 16.538], [-3.705, 6.337, 16.671], [-1.175, 3.831, 16.65], [-0.694, 6.822, 17.953], [1.816, 4.311, 17.954], [-0.509, 9.532, 17.95], [1.996, 7.003, 18.017], [-3.023, 7.017, 19.309], [-0.516, 4.494, 19.337], [-3.18, 4.347, 19.29], [-0.658, 1.823, 19.296]]}, "structure_relaxed_in_r2scan": {"lattice_angstrom": [[5.035, 5.035, 0.0], [-5.035, 5.035, 0.0], [-2.472, 2.502, 32.609]], "species": ["Zr", "Zr", "Si", "Si", "Si", "Si", "Zr", "Zr", "Si", "Zr", "O", "O", "O", "O", "O", "O", "O", "O", "C", "C", "C", "C", "C", "C", "C", "C", "C", "C", "C", "C", "C", "C", "C", "C", "C", "C", "C", "C", "C", "C", "C", "C", "C", "C", "C", "C", "C", "C", "C", "C", "C", "C", "C", "C", "C", "C", "C", "C", "C", "C", "C", "C", "C", "C", "C", "C", "C", "C", "C", "C", "C", "C", "C", "C", "C", "C", "C", "C", "C", "C", "C", "C", "C", "C", "C", "C", "C", "C", "C", "C", "C", "C", "C", "C", "C", "C", "C", "C", "C", "C", "C", "C", "C", "C", "C", "C", "C", "C", "C", "C", "C", "C", "C", "C", "C", "C", "C", "C", "C", "C", "C", "C", "C", "C", "C", "C", "C", "C", "C", "C", "C", "C", "C", "C", "C", "C", "C", "C", "C", "C", "C", "C", "C", "C", "C", "C", "C", "C", "C", "C", "C", "C", "C", "C", "O", "O", "O", "O", "O", "O", "O", "O", "Si", "Zr", "Zr", "Zr", "Si", "Si", "Zr", "Zr", "Zr", "Si", "Si", "Si", "Si", "Zr", "Zr", "Zr", "Zr", "Si", "Si", "Si", "Si", "Zr", "Zr", "Zr", "Zr", "Si", "Si", "Si", "Si", "Zr", "Zr"], "cartesian_positions_angstrom": [[1.318, 6.377, -12.181], [-1.218, 8.878, -11.914], [-1.433, 6.12, -11.685], [1.058, 3.628, -11.665], [3.644, 6.24, -10.898], [1.18, 8.699, -10.873], [-1.336, 3.727, -9.893], [1.16, 1.191, -9.651], [-1.274, 8.798, -9.245], [1.277, 6.318, -9.238], [-2.428, 7.627, -8.412], [-0.078, 4.997, -8.428], [-2.54, 5.063, -8.402], [0.012, 2.496, -8.388], [4.923, 4.951, -8.377], [-0.103, 7.638, -8.37], [2.599, 4.95, -8.356], [-2.473, 2.564, -8.342], [-0.46, 5.03, -7.097], [-2.104, 5.05, -7.095], [-2.091, 7.56, -7.057], [-0.42, 2.508, -7.078], [-0.456, 7.563, -7.031], [-2.06, 2.525, -7.044], [4.594, 5.027, -7.034], [2.962, 5.026, -7.02], [-2.451, 6.297, -6.255], [-0.081, 6.291, -6.262], [-0.078, 3.779, -6.26], [-0.075, 1.258, -6.245], [-2.437, 3.785, -6.246], [2.59, 3.774, -6.217], [2.6, 6.296, -6.239], [-0.077, 8.809, -6.215], [1.251, 3.779, -5.423], [1.255, 1.256, -5.428], [1.258, 6.295, -5.428], [1.265, 8.81, -5.418], [-1.263, 6.29, -5.272], [-1.257, 3.784, -5.27], [-1.256, 1.261, -5.256], [-1.261, 8.808, -5.244], [1.257, 5.037, -4.498], [1.257, 2.516, -4.499], [1.258, 7.551, -4.496], [-3.775, 5.036, -4.496], [-1.258, 5.036, -4.412], [-1.257, 2.524, -4.41], [-1.259, 7.548, -4.406], [3.777, 5.035, -4.403], [0.0, 0.0, -3.561], [0.0, 2.518, -3.561], [-2.518, 2.518, -3.561], [-2.518, 5.036, -3.561], [2.518, 2.518, -3.561], [2.518, 5.036, -3.561], [0.0, 5.036, -3.561], [0.0, 7.553, -3.561], [0.0, 1.259, -2.67], [0.0, 3.777, -2.67], [-2.518, 3.777, -2.67], [-2.518, 6.294, -2.67], [2.518, 3.777, -2.67], [2.518, 6.294, -2.67], [0.0, 6.294, -2.67], [0.0, 8.812, -2.67], [-3.777, 3.777, -1.78], [1.259, 1.259, -1.78], [-1.259, 1.259, -1.78], [-1.259, 3.777, -1.78], [-1.259, 6.294, -1.78], [3.777, 3.777, -1.78], [1.259, 3.777, -1.78], [1.259, 6.294, -1.78], [-3.777, 5.036, -0.89], [1.259, 2.518, -0.89], [-1.259, 2.518, -0.89], [-1.259, 5.036, -0.89], [-1.259, 7.553, -0.89], [3.777, 5.036, -0.89], [1.259, 5.036, -0.89], [1.259, 7.553, -0.89], [-2.518, 2.518, 0.0], [-2.518, 5.036, 0.0], [0.0, 0.0, 0.0], [0.0, 2.518, 0.0], [0.0, 5.036, 0.0], [0.0, 7.553, 0.0], [2.518, 2.518, 0.0], [2.518, 5.036, 0.0], [-2.518, 3.777, 0.89], [-2.518, 6.294, 0.89], [0.0, 1.259, 0.89], [0.0, 3.777, 0.89], [0.0, 6.294, 0.89], [0.0, 8.812, 0.89], [2.518, 3.777, 0.89], [2.518, 6.294, 0.89], [-1.259, 1.259, 1.78], [-1.259, 3.777, 1.78], [-3.777, 3.777, 1.78], [1.259, 1.259, 1.78], [1.259, 3.777, 1.78], [1.259, 6.294, 1.78], [-1.259, 6.294, 1.78], [3.777, 3.777, 1.78], [-1.259, 2.518, 2.67], [-1.259, 5.036, 2.67], [-3.777, 5.036, 2.67], [1.259, 2.518, 2.67], [1.259, 5.036, 2.67], [1.259, 7.553, 2.67], [-1.259, 7.553, 2.67], [3.777, 5.036, 2.67], [0.0, 0.0, 3.561], [0.0, 2.518, 3.561], [-2.518, 2.518, 3.561], [-2.518, 5.036, 3.561], [2.518, 2.518, 3.561], [2.518, 5.036, 3.561], [0.0, 5.036, 3.561], [0.0, 7.553, 3.561], [2.516, 6.292, 4.406], [-0.0, 1.257, 4.408], [-2.518, 6.296, 4.407], [0.002, 6.297, 4.408], [-2.516, 3.777, 4.494], [0.002, 3.776, 4.496], [2.522, 3.776, 4.501], [-0.007, 8.811, 4.502], [-3.774, 6.294, 5.262], [1.259, 6.295, 5.264], [3.775, 6.288, 5.257], [-1.26, 6.299, 5.258], [-1.258, 3.776, 5.411], [-3.782, 3.779, 5.421], [1.266, 3.774, 5.426], [-1.261, 8.81, 5.441], [-1.259, 5.117, 6.221], [-1.259, 2.435, 6.219], [1.263, 2.439, 6.248], [1.255, 7.478, 6.242], [1.258, 5.11, 6.24], [-3.773, 5.114, 6.242], [3.778, 5.115, 6.257], [-1.259, 7.469, 6.264], [-0.008, 2.094, 7.038], [-0.01, 5.462, 7.043], [2.524, 7.121, 7.039], [-2.507, 5.457, 7.049], [0.007, 0.456, 7.073], [0.001, 7.103, 7.076], [-2.518, 7.097, 7.092], [2.516, 5.478, 7.068], [-0.05, 4.996, 8.352], [-2.476, 2.542, 8.347], [-0.043, 2.565, 8.343], [-2.475, 4.98, 8.353], [0.05, 0.088, 8.404], [2.496, 5.066, 8.387], [0.018, 7.499, 8.401], [-2.55, 7.466, 8.436], [-1.275, 3.755, 8.915], [-1.239, 8.828, 9.519], [-3.785, 6.294, 9.8], [1.228, 6.242, 9.744], [1.179, 8.79, 11.131], [3.765, 6.182, 11.176], [-1.148, 3.852, 11.488], [1.863, 4.308, 12.461], [-0.696, 6.872, 12.475], [1.997, 7.016, 12.582], [-0.517, 9.52, 12.671], [-3.036, 7.009, 13.808], [-0.47, 4.532, 13.931], [-3.202, 4.325, 13.931], [-0.688, 1.802, 13.933], [-1.154, 8.882, 15.253], [1.353, 6.352, 15.208], [-1.333, 6.225, 15.344], [1.225, 3.67, 15.347], [1.218, 8.712, 16.511], [3.71, 6.221, 16.514], [-3.655, 6.383, 16.696], [-1.122, 3.878, 16.66], [-0.672, 6.846, 17.944], [1.843, 4.327, 17.949], [-0.485, 9.552, 17.976], [2.015, 7.015, 18.074], [-3.001, 7.032, 19.349], [-0.483, 4.521, 19.375], [-3.136, 4.382, 19.262], [-0.621, 1.862, 19.283]]}}], "notes_on_the_results": {"notes": ["the search could add or remove atoms at the chemical potentials given, as if from a reservoir, and the interface energy includes what that gained; had the two crystals been their only source, with pure elements left over, the same cells would give −3.59 J/m², or less if those elements reacted in turn"]}, "run_times": ["structure search with the learned potential PET-MAD, 3 runs (174 to 193 atoms): 834 to 1,695 s each on 16 vCPUs (AMD EPYC, Intel Xeon).", "r²SCAN relaxation in our DFT code, 2 runs (186 to 193 atoms): 292 to 761 s each on 16 vCPUs (AMD EPYC, Intel Xeon).", "r²SCAN single point in our DFT code, 2 runs (186 to 193 atoms): 351 to 423 s each on 16 vCPUs (AMD EPYC)."]}